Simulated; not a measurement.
{"formula": "LiGa", "space_group": "Fd-3m", "property": "Seebeck coefficient against doping and temperature", "of": {"carriers": "electrons"}, "method": {"name": "Boltzmann equation at a constant relaxation time, on r²SCAN's bands with spin–orbit coupling", "program": "The DFT code and BoltzTraP2 26.3.1", "known_error": "In our tests on six undoped semimetals at 300 K, it had the wrong sign in four, and missed the measured coefficients by 9 to 177 μV/K. In later tests with the DFT code on ScAs and WSi₂, whose bands overlap by over 1 eV, it had the right signs, and missed their small coefficients by up to 7 μV/K. Our only test on a doped crystal whose bands overlap by over 0.1 eV in r²SCAN was Cu₃SbSe₄, which is really a semiconductor, and there it missed measured coefficients by up to 340 μV/K."}, "notes": ["BoltzTraP2 interpolated the bands from 672 k-points that symmetry leaves distinct, and misses further points near the edges by about 3 meV.", "Each mass is that of one parabolic band with as many electrons and the same conductivity or Seebeck coefficient. Those are of the electrons alone, and count the undoped crystal's own among them.", "While one sign of carrier conducts, the coefficient depends on how the relaxation time changes with energy, and not on its length. The second set of values has scattering in proportion to the density of states, which in doped crystals missed measurements by more, nearly always falling short, and sometimes had the wrong sign. Among undoped semimetals it had the measured sign in CoSi, NbP, NbAs, TaAs and ScAs, but on r²SCAN's bands not in Fe₂VAl.", "Doping only moves the Fermi level in the static crystal's bands, which is crude at 10²¹ per cm³. Phonon drag and polarons are left out, and whether the crystal can be so doped or so heated isn't calculated."], "caution": "Some of these results are doubtful; see the notes after them.", "structure": {"origin_choice": 2, "cell": {"a": 6.171}, "sites": [["Li", "8a", 0.125, 0.125, 0.125], ["Ga", "8b", 0.375, 0.375, 0.375]], "relaxed_in": "r²SCAN", "starting_structure": "a measured one from the Crystallography Open Database"}, "values": {"net_doping_per_cm3": [1e+18, 1e+19, 1e+20, 1e+21], "seebeck_coefficient_microvolt_per_K": {"300 K": [-10, -11, -17, -41], "600 K": [-10, -11, -20, -67], "900 K": [-11, -12, -21, -79]}, "seebeck_coefficient_with_scattering_by_density_of_states_microvolt_per_K": {"300 K": [106, 106, 104, 11], "600 K": [89, 90, 98, 84], "900 K": [74, 75, 81, 100]}, "conductivity_over_relaxation_time_1e18_per_ohm_m_s": {"300 K": [88, 88, 90, 130], "600 K": [100, 100, 100, 140], "900 K": [120, 120, 120, 150]}, "undoped_seebeck_coefficient_microvolt_per_K": {"300 K": -10, "600 K": -10, "900 K": -11}, "undoped_seebeck_coefficient_with_scattering_by_density_of_states_microvolt_per_K": {"300 K": 106, "600 K": 89, "900 K": 74}, "undoped_conductivity_over_relaxation_time_1e18_per_ohm_m_s": {"300 K": 88, "600 K": 100, "900 K": 120}, "undoped_carriers_of_each_sign_per_cm3": {"300 K": 2.2e+20, "600 K": 2.7e+20, "900 K": 3.5e+20}, "fermi_level_above_the_conduction_band_bottom_eV": {"300 K": [0.04, 0.04, 0.06, 0.14], "600 K": [0.01, 0.01, 0.03, 0.12], "900 K": [-0.03, -0.02, -0.01, 0.1]}, "conductivity_mass_in_electron_masses": {"300 K": [0.35, 0.35, 0.35, 0.35], "600 K": [0.35, 0.35, 0.35, 0.35], "900 K": [0.36, 0.36, 0.36, 0.36]}, "seebeck_mass_in_electron_masses": {"300 K": [2.9, 2.9, 2.9, 3.1], "600 K": [3.1, 3.1, 3.1, 3.2], "900 K": [3.2, 3.2, 3.2, 3.2]}, "highest_power_factor_over_relaxation_time_1e10_W_per_m_K2_s": {"300 K": 22, "600 K": 62, "900 K": 94}, "doping_at_that_power_factor_per_cm3": {"300 K": 1e+21, "600 K": 1e+21, "900 K": 1e+21}, "seebeck_coefficient_at_that_power_factor_microvolt_per_K": {"300 K": -41, "600 K": -67, "900 K": -79}, "overlap_of_these_bands_eV": 0.38}, "ground_state": {"method": "r²SCAN", "program": "dft", "energy_above_hull_meV_per_atom": 11, "magnetic_order": "none"}, "notes_on_the_results": {"notes": ["The undoped crystal's own electrons and holes change the coefficient by 10 μV/K or more up to 10²¹ per cm³ at 300 K, up to 10²¹ at 600 K and up to 10²¹ at 900 K, and the second set's often at heavier doping and lower temperature too. Those values hang on the overlap, and on giving electrons and holes the same relaxation time. r²SCAN can close a real gap. HSE06 gives these bands no gap.", "The bands have an overlap of 0.38 eV, against an overlap of 0.32 eV without spin–orbit coupling. A narrow gap or an overlap can change much with the method, and these results with it.", "Within 0.3 eV of their bottom, the conduction bands have minima at a point near k = (0.9, 0, 0) (6 valleys) and at L (4 valleys, 0.05 eV higher). Here k is in the reciprocal axes of the conventional cell. Valleys with a barrier of under 15 meV between them count as one.", "If the real crystal has a gap, even HSE06 may leave it too narrow or closed, since the structure was relaxed without one, which can move the bonds that set it.", "The undoped values hang on the overlap, and the coefficient above all on the assumption that electrons and holes have the same relaxation time. At 300, 600 and 900 K the two sets disagree even in its sign, so the bands alone don't settle it.", "The highest power factor is sought among the dopings of 10¹⁷ to 10²¹ per cm³ that give the coefficient the carriers' own sign, and leave the Fermi level within 0.5 eV of the overlap. At 300, 600 and 900 K it is still rising at one of those limits. At 300, 600 and 900 K its coefficient is under 100 μV/K in size, so the carriers' own conduction of heat would leave a poor thermoelectric."]}, "run_times": {"this_property": ["r²SCAN+SOC single point with band energies (4 atoms, 1,024 k-points, bands at 35 k-points): 8 s on 4 vCPUs (Intel Xeon).", "r²SCAN+SOC single point with band energies, 3 runs (4 atoms, 1,024 k-points): from 5 s (bands at 182 k-points) to 7 s (bands at 246 k-points) on 16 vCPUs (AMD EPYC), summing to 19 s.", "BoltzTraP2, band interpolation and Boltzmann transport (4 atoms, 7 bands, 672 irreducible k-points): 41 s on 4 vCPUs (AMD EPYC).", "BoltzTraP2, band interpolation and search for valleys (4 atoms, 7 bands, 672 irreducible k-points): 45 s on 4 vCPUs (AMD EPYC).", "Together these used 11 vCPU-minutes."]}}